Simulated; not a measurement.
{"formula": "La2O2Te", "space_group": "I4/mmm", "property": "point defect", "of": {"defect": "interstitial O"}, "method": {"name": "r²SCAN supercell at one k-point, searched from several starting structures in PBEsol, relaxed in VASP, given its energies by single points in our DFT code, corrected for its size, and set against HSE06's band edges", "program": "VASP 6.6.1 for the supercells' structures, with our DFT code for their energies, our DFT code for the band edges and the permittivity, and pydefect 0.10.1 for the correction", "known_error": "This sort of defect wasn't checked systematically, but donors' levels deeper than 0.1 eV were 0.4 eV from measured ones on average, and anion vacancies' 0.6 eV; formation energies were 0.5 eV off for Schottky and Frenkel pairs, nearly all in halides, and a like calculation of neutral oxygen vacancies was 0.8 eV off. All those tests but the oxygen vacancies' had VASP's energies for the supercells, and not our DFT code's. The cells weren't relaxed again in our DFT code, which would usually change the energies only slightly."}, "notes": ["Charges from 0 to −2 were calculated, in a supercell of 60 atoms whose images lie 11.7 Å apart. There, at one mean-value k-point, away from Γ, VASP relaxed nine defect structures with PBEsol, and then, with r²SCAN, the best at each charge that the defect held. A relaxation stops, often at its first step in the second functional, once it is predicted to gain under 4 meV more in the first or 8 meV in the second, and that gain is counted. One that runs out of steps may have up to 50 meV left. The size correction (after Kumagai and Oba) uses a static permittivity of 16 to 24 by axis.", "Only its likeliest places were calculated, so a lower one may have been missed. Only the nearest neighbours are listed, so longer bonds may be left out. HSE06 often makes so wide a gap too narrow, by a few tenths of an eV or, in the widest, by over 2 eV, so levels may lie further from one edge or both than is given, and one just inside the true gap may be missed. The edges' error also passes into the formation energies of charged states, and of those with a shallow or localised carrier.", "The remaining notes are on the crystal's structure and ground state.", "The gap in r²SCAN is typically 20 to 30% too narrow, by our tests.", "With spin–orbit coupling a gap in r²SCAN is usually too narrow, so it needn't be nearer the real one than the gap without."], "caution": "Some of these results are doubtful; see the notes after them.", "structure": {"cell": {"a": 4.131, "c": 13.159}, "sites": [["La", "4e", 0, 0, 0.3409], ["O", "4d", 0, 0.5, 0.25], ["Te", "2a", 0, 0, 0]], "relaxed_in": "r²SCAN", "starting_structure": "a measured one from the Crystallography Open Database"}, "values": {"host_band_gap_eV": 2.78, "stable_charges": [0, -2], "further_charges_may_be_stable": true, "transition_levels": [{"charges": "0/-2", "above_valence_band_eV": 1.25, "below_conduction_band_eV": 1.52}], "formation_energy_with_fermi_level_at_valence_band_top_eV": {"0": 0.99, "-2": 3.5}, "formation_energy_with_fermi_level_in_mid_gap_eV": 0.72, "growth_for_these_energies": {"favours_the_defect": "most", "chemical_potentials_from_elements_at_0_K_eV": {"O": -2.1}, "in_equilibrium_with": ["elemental Te", "solid La₆TeO₁₂ (structure by analogy)"]}, "opposite_growth": {"chemical_potentials_from_elements_at_0_K_eV": {"O": -6.42}, "in_equilibrium_with": ["elemental La", "solid LaTe from the Materials Project"], "adds_to_formation_energy_eV": 4.32}}, "ground_state": {"method": "r²SCAN", "program": "our DFT code", "energy_above_hull_meV_per_atom": 0, "magnetic_order": "none"}, "notes_on_the_results": {"notes": ["Aligned by the mean electrostatic potential, HSE06's valence-band top lies 0.24 eV below r²SCAN's, and its conduction-band bottom 0.06 eV above r²SCAN's, whose gap is 2.47 eV with the supercell's settings. These values leave out spin–orbit coupling, which narrows the ground state's gap by 0.19 eV. Unless it is said below, a deep level stays put while those edges move, so its depth changes by that edge's shift.", "The formation energies and levels are from single points in our DFT code with r²SCAN, at the same k-point, on the structures that VASP relaxed: the perfect cell's and the defect's at charges of 0, −1 and −2, and also as the trapped hole distorts it. The elements' energies are our DFT code's too, as the chemical potentials are. The structures, the spins, the orbitals that decide which states count and the relaxation that follows a capture are VASP's. So are r²SCAN's own gap and band edges above.", "The level (0/−2) takes more than one electron at once (negative U), and there the charge −1 lies 0.20 eV higher with its hole self-trapped (and its self-interaction taken out).", "At a charge of −2, it has 2 La at 2.08 Å. At a charge of 0, it has 1 Te at 2.02 Å.", "From its element at 0 K, whatever else that would form, it costs 2.10 eV less.", "The following capture's numbers are only for information, and aren't settled, since one of its two states is never stable. At a charge of −1 the defect can capture an electron from the conduction-band bottom, which frees 1.73 eV. The atoms then move, by 4.1 amu^½ Å in mass-weighted distance, and give 1.00 eV to phonons, so the emission peaks at 0.73 eV. Of that relaxation, 0.23 eV is the correction for the cell's size, mostly for the ions' polarisation beyond it. The motion and its forces are only those within the cell. By the forces that set off that motion, the phonons' mean energy is 34 meV, and so the Huang–Rhys factor is 29. That makes the band 0.44 eV wide at half its height in the cold, and 0.57 eV at 300 K. The two states' parabolas cross 0.13 eV up, which is the classical barrier to capture without light. Any error in HSE06's gap passes into these energies. This capture is at the level (−1/−2), 1.05 eV above the valence-band top and 1.73 eV below the conduction-band bottom. That isn't among the levels above, since the state at a charge of −1 misses being stable by 0.20 eV where it comes nearest. In that state the hole traps itself. 36% of its orbital is on one Te, with 28% on one O and 13% in all on two La nearby. The Te's 8 bonds to La, of 3.37 to 3.82 Å, change by between −0.04 and +0.08 Å. At one O, the angle between its two bonds closes from 178° to 141°. Of the atoms that hold it, one O and one Te close from 3.17 to 2.42 Å.", "Much of the conduction-band bottom lies on La, whose 4f levels r²SCAN misplaces, so the defect's levels are less sure than usual. No run was made at a positive charge, since the search stops where PBEsol shows no level of the defect's own for more holes, so such a state isn't ruled out.", "With the Fermi level at the valence-band top, the formation energy is 2.45 eV at a charge of −1. By these runs that charge is never stable.", "O₂ is taken as no richer than at 1000 K and 1 bar, and all else is at 0 K. With the Fermi level less than 1.03 eV below the conduction-band bottom its energy is below zero, so it would form until it had pushed the Fermi level back."]}, "run_times": {"this_property": ["Our DFT code, r²SCAN single point, 6 runs: from 5 s (5 atoms, 100 k-points) to 4.6 min (61 atoms, 1 k-point, spin-polarised, charged cell) on 4 vCPUs, summing to 13 min.", "Our DFT code, HSE06 single point with band energies (5 atoms, 147 k-points, bands at 4 k-points): 54 s on 16 vCPUs (AMD EPYC).", "Our DFT code, r²SCAN single point with band energies, 2 runs (5 atoms, 147 k-points): 6 s (bands at 4 k-points) and 12 s (bands at 22 k-points) on 4 vCPUs.", "Our DFT code, r²SCAN DFPT Γ-point phonons, permittivity and Born charges with their ground state (5 atoms, 147 k-points, further k-points of its own for the field's response): 46 s on 4 vCPUs (AMD EPYC).", "pydefect, finite-size charge corrections, 13 runs: 2 to 4 s each on 4 vCPUs, summing to 28 s.", "Its runs, timed or not, include those on the perfect crystal, and any on an element, but not those behind its hull of competing phases."]}}